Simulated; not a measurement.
{"formula": "CaY2S4", "space_group": "Pnma", "property": "infrared spectrum", "method": {"name": "r²SCAN, from the harmonic vibrations at Γ and the Born charges", "program": "dft", "known_error": "In our tests of r²SCAN on 200 measured infrared and Raman lines of 41 crystals, half of the frequencies were within 1.6% and nine in ten within 7%, soft ones worst, but no intensity was compared with a measurement."}, "notes": ["By symmetry, the optical modes are 14Ag + 7B1g + 14B2g + 7B3g, seen in Raman spectra alone; 13B1u + 6B2u + 13B3u, seen in infrared spectra alone; and 7Au, seen in neither.", "Only a few kinds of bond are examined in naming a mode's motion, so it may also stretch others.", "The lines are at their harmonic, transverse frequencies. Stability away from Γ wasn't calculated. Intensities are areas, averaged over directions and for a mole of the formula as it's written. A relative one has the largest as 100, and is null where symmetry forbids the line. Brackets give the direction of the field that is absorbed. Only the main shares of the kinetic energy are given.", "The remaining notes are on the crystal's structure and ground state.", "The gap in r²SCAN is typically 20 to 30% too narrow, by our tests."], "caution": "Some of these results are doubtful; see the notes after them.", "structure": {"cell": {"a": 12.997, "b": 3.898, "c": 13.133}, "sites": [["Ca", "4c", 0.1298, 0.25, 0.0819], ["Y", "4c", 0.3541, 0.25, 0.2967], ["Y", "4c", 0.3917, 0.25, 0.9168], ["S", "4c", 0.0288, 0.25, 0.8824], ["S", "4c", 0.2442, 0.25, 0.4744], ["S", "4c", 0.2821, 0.25, 0.737], ["S", "4c", 0.4672, 0.25, 0.1173]], "relaxed_in": "r²SCAN", "starting_structure": "a calculated one from the Materials Project"}, "values": {"infrared_active_lines": 32, "strongest_line_cm-1": 192, "its_intensity_km_per_mol": 528, "total_intensity_km_per_mol": 3806, "highest_polar_longitudinal_frequency_cm-1": 353, "lines": [{"frequency_cm-1": 41, "symmetry": "Au", "relative_intensity": null, "raman_active": false, "kinetic_energy": "Y 58%, S 35%"}, {"frequency_cm-1": 64, "symmetry": "Ag", "relative_intensity": null, "raman_active": true, "kinetic_energy": "Y 60%, S 29%"}, {"frequency_cm-1": 66, "symmetry": "B1g", "relative_intensity": null, "raman_active": true, "kinetic_energy": "Y 70%, S 29%"}, {"frequency_cm-1": 70, "symmetry": "B1u (∥ c)", "relative_intensity": 0, "raman_active": false, "kinetic_energy": "Y 64%, S 28%"}, {"frequency_cm-1": 70, "symmetry": "B3g", "relative_intensity": null, "raman_active": true, "kinetic_energy": "Y 72%, S 28%"}, {"frequency_cm-1": 79, "symmetry": "Ag", "relative_intensity": null, "raman_active": true, "kinetic_energy": "Y 56%, S 26%, Ca 18%"}, {"frequency_cm-1": 79, "symmetry": "B3u (∥ a)", "relative_intensity": 0, "raman_active": false, "kinetic_energy": "Y 66%, S 28%"}, {"frequency_cm-1": 80, "symmetry": "B2g", "relative_intensity": null, "raman_active": true, "kinetic_energy": "Y 72%, S 22%"}, {"frequency_cm-1": 80, "symmetry": "Au", "relative_intensity": null, "raman_active": false, "kinetic_energy": "Y 73%, S 26%"}, {"frequency_cm-1": 83, "symmetry": "Ag", "relative_intensity": null, "raman_active": true, "kinetic_energy": "Y 74%, S 21%"}, {"frequency_cm-1": 85, "symmetry": "B2u (∥ b)", "relative_intensity": 0, "raman_active": false, "kinetic_energy": "Y 73%, S 23%"}, {"frequency_cm-1": 93, "symmetry": "B1u (∥ c)", "relative_intensity": 0, "raman_active": false, "kinetic_energy": "S 42%, Y 36%, Ca 22%"}, {"frequency_cm-1": 94, "symmetry": "B3u (∥ a)", "relative_intensity": 0, "raman_active": false, "kinetic_energy": "Y 54%, S 23%, Ca 23%"}, {"frequency_cm-1": 94, "symmetry": "B3g", "relative_intensity": null, "raman_active": true, "kinetic_energy": "Y 70%, S 21%"}, {"frequency_cm-1": 94, "symmetry": "B1g", "relative_intensity": null, "raman_active": true, "kinetic_energy": "Y 66%, S 21%"}, {"frequency_cm-1": 107, "symmetry": "B2g", "relative_intensity": null, "raman_active": true, "kinetic_energy": "Y 64%, S 23%"}, {"frequency_cm-1": 119, "symmetry": "B3u (∥ a)", "relative_intensity": 0, "raman_active": false, "kinetic_energy": "S 37%, Y 33%, Ca 30%"}, {"frequency_cm-1": 119, "symmetry": "B2g", "relative_intensity": null, "raman_active": true, "kinetic_energy": "Y 66%, S 29%"}, {"frequency_cm-1": 121, "symmetry": "Au", "relative_intensity": null, "raman_active": false, "kinetic_energy": "Ca 77%", "motion": "stretches Ca–S"}, {"frequency_cm-1": 128, "symmetry": "B2u (∥ b)", "relative_intensity": 0, "raman_active": false, "kinetic_energy": "Ca 70%, Y 26%", "motion": "stretches Ca–S"}, {"frequency_cm-1": 128, "symmetry": "B3g", "relative_intensity": null, "raman_active": true, "kinetic_energy": "Ca 82%", "motion": "stretches Ca–S"}, {"frequency_cm-1": 131, "symmetry": "B1g", "relative_intensity": null, "raman_active": true, "kinetic_energy": "Ca 79%, Y 18%", "motion": "stretches Ca–S"}, {"frequency_cm-1": 143, "symmetry": "B1u (∥ c)", "relative_intensity": 3, "raman_active": false, "kinetic_energy": "Ca 34%, Y 34%, S 31%"}, {"frequency_cm-1": 143, "symmetry": "B2g", "relative_intensity": null, "raman_active": true, "kinetic_energy": "Y 51%, S 26%, Ca 23%"}, {"frequency_cm-1": 147, "symmetry": "B1u (∥ c)", "relative_intensity": 8, "raman_active": false, "kinetic_energy": "Y 69%, Ca 19%"}, {"frequency_cm-1": 152, "symmetry": "Ag", "relative_intensity": null, "raman_active": true, "kinetic_energy": "Ca 56%, S 32%", "motion": "stretches Ca–S"}, {"frequency_cm-1": 161, "symmetry": "B3u (∥ a)", "relative_intensity": 1, "raman_active": false, "kinetic_energy": "Y 60%, S 31%"}, {"frequency_cm-1": 164, "symmetry": "Ag", "relative_intensity": null, "raman_active": true, "kinetic_energy": "Y 47%, S 31%, Ca 22%"}, {"frequency_cm-1": 170, "symmetry": "B1u (∥ c)", "relative_intensity": 86, "raman_active": false, "kinetic_energy": "S 54%, Y 25%, Ca 21%", "motion": "stretches Ca–S"}, {"frequency_cm-1": 172, "symmetry": "B2g", "relative_intensity": null, "raman_active": true, "kinetic_energy": "Ca 72%, S 21%", "motion": "stretches Ca–S"}, {"frequency_cm-1": 175, "symmetry": "B3u (∥ a)", "relative_intensity": 0, "raman_active": false, "kinetic_energy": "S 64%, Ca 30%", "motion": "stretches Ca–S"}, {"frequency_cm-1": 178, "symmetry": "Ag", "relative_intensity": null, "raman_active": true, "kinetic_energy": "S 61%, Ca 28%", "motion": "stretches Ca–S"}, {"frequency_cm-1": 179, "symmetry": "B2g", "relative_intensity": null, "raman_active": true, "kinetic_energy": "S 57%, Y 23%, Ca 21%"}, {"frequency_cm-1": 192, "symmetry": "B3u (∥ a)", "relative_intensity": 100, "raman_active": false, "kinetic_energy": "Ca 55%, S 35%", "motion": "stretches Ca–S"}, {"frequency_cm-1": 193, "symmetry": "B1u (∥ c)", "relative_intensity": 12, "raman_active": false, "kinetic_energy": "Ca 59%, S 32%", "motion": "stretches Ca–S"}, {"frequency_cm-1": 194, "symmetry": "Au", "relative_intensity": null, "raman_active": false, "kinetic_energy": "S 77%, Y 22%", "motion": "stretches Y–S"}, {"frequency_cm-1": 195, "symmetry": "B2g", "relative_intensity": null, "raman_active": true, "kinetic_energy": "S 62%, Ca 30%", "motion": "stretches Ca–S"}, {"frequency_cm-1": 196, "symmetry": "B1g", "relative_intensity": null, "raman_active": true, "kinetic_energy": "S 81%, Y 19%", "motion": "stretches Y–S"}, {"frequency_cm-1": 198, "symmetry": "B3g", "relative_intensity": null, "raman_active": true, "kinetic_energy": "S 78%, Y 20%", "motion": "stretches Y–S"}, {"frequency_cm-1": 199, "symmetry": "B2u (∥ b)", "relative_intensity": 91, "raman_active": false, "kinetic_energy": "S 85%", "motion": "stretches Y–S"}, {"frequency_cm-1": 205, "symmetry": "B1u (∥ c)", "relative_intensity": 42, "raman_active": false, "kinetic_energy": "S 70%, Y 29%", "motion": "stretches Y–S"}, {"frequency_cm-1": 211, "symmetry": "Ag", "relative_intensity": null, "raman_active": true, "kinetic_energy": "S 67%, Ca 27%", "motion": "stretches Ca–S and Y–S"}, {"frequency_cm-1": 213, "symmetry": "B2u (∥ b)", "relative_intensity": 96, "raman_active": false, "kinetic_energy": "S 73%, Y 26%", "motion": "stretches Y–S"}, {"frequency_cm-1": 214, "symmetry": "Au", "relative_intensity": null, "raman_active": false, "kinetic_energy": "S 73%, Y 27%", "motion": "stretches Y–S"}, {"frequency_cm-1": 215, "symmetry": "Ag", "relative_intensity": null, "raman_active": true, "kinetic_energy": "S 77%, Y 19%", "motion": "stretches Y–S"}, {"frequency_cm-1": 217, "symmetry": "B2g", "relative_intensity": null, "raman_active": true, "kinetic_energy": "S 68%, Y 19%"}, {"frequency_cm-1": 217, "symmetry": "B1g", "relative_intensity": null, "raman_active": true, "kinetic_energy": "S 84%, Y 16%", "motion": "stretches Y–S"}, {"frequency_cm-1": 217, "symmetry": "B3g", "relative_intensity": null, "raman_active": true, "kinetic_energy": "S 88%", "motion": "stretches Y–S"}, {"frequency_cm-1": 220, "symmetry": "B3u (∥ a)", "relative_intensity": 57, "raman_active": false, "kinetic_energy": "S 66%, Y 29%", "motion": "stretches Y–S"}, {"frequency_cm-1": 223, "symmetry": "B1u (∥ c)", "relative_intensity": 21, "raman_active": false, "kinetic_energy": "S 85%", "motion": "stretches Y–S"}, {"frequency_cm-1": 225, "symmetry": "Ag", "relative_intensity": null, "raman_active": true, "kinetic_energy": "S 47%, Y 36%, Ca 16%"}, {"frequency_cm-1": 225, "symmetry": "B3g", "relative_intensity": null, "raman_active": true, "kinetic_energy": "S 89%", "motion": "stretches Y–S"}, {"frequency_cm-1": 226, "symmetry": "B3u (∥ a)", "relative_intensity": 57, "raman_active": false, "kinetic_energy": "S 78%, Y 16%", "motion": "stretches Y–S"}, {"frequency_cm-1": 226, "symmetry": "B1g", "relative_intensity": null, "raman_active": true, "kinetic_energy": "S 96%", "motion": "stretches Y–S"}, {"frequency_cm-1": 229, "symmetry": "B2u (∥ b)", "relative_intensity": 56, "raman_active": false, "kinetic_energy": "S 90%", "motion": "stretches Y–S and Ca–S"}, {"frequency_cm-1": 230, "symmetry": "B2u (∥ b)", "relative_intensity": 30, "raman_active": false, "kinetic_energy": "S 87%", "motion": "stretches Y–S and Ca–S"}, {"frequency_cm-1": 230, "symmetry": "Au", "relative_intensity": null, "raman_active": false, "kinetic_energy": "S 95%", "motion": "stretches Y–S"}, {"frequency_cm-1": 231, "symmetry": "B1u (∥ c)", "relative_intensity": 2, "raman_active": false, "kinetic_energy": "S 85%", "motion": "stretches Y–S"}, {"frequency_cm-1": 232, "symmetry": "B2g", "relative_intensity": null, "raman_active": true, "kinetic_energy": "S 89%", "motion": "stretches Y–S"}, {"frequency_cm-1": 233, "symmetry": "Au", "relative_intensity": null, "raman_active": false, "kinetic_energy": "S 84%", "motion": "stretches Ca–S and Y–S"}, {"frequency_cm-1": 239, "symmetry": "B1g", "relative_intensity": null, "raman_active": true, "kinetic_energy": "S 85%", "motion": "stretches Y–S and Ca–S"}, {"frequency_cm-1": 239, "symmetry": "Ag", "relative_intensity": null, "raman_active": true, "kinetic_energy": "S 82%, Y 16%", "motion": "stretches Y–S"}, {"frequency_cm-1": 239, "symmetry": "B3g", "relative_intensity": null, "raman_active": true, "kinetic_energy": "S 88%", "motion": "stretches Y–S and Ca–S"}, {"frequency_cm-1": 246, "symmetry": "B3u (∥ a)", "relative_intensity": 4, "raman_active": false, "kinetic_energy": "S 66%, Y 33%", "motion": "stretches Y–S"}, {"frequency_cm-1": 248, "symmetry": "B3u (∥ a)", "relative_intensity": 8, "raman_active": false, "kinetic_energy": "S 84%", "motion": "stretches Y–S"}, {"frequency_cm-1": 252, "symmetry": "B2g", "relative_intensity": null, "raman_active": true, "kinetic_energy": "S 80%, Y 19%", "motion": "stretches Y–S"}, {"frequency_cm-1": 263, "symmetry": "B2g", "relative_intensity": null, "raman_active": true, "kinetic_energy": "S 92%", "motion": "stretches Y–S"}, {"frequency_cm-1": 267, "symmetry": "Ag", "relative_intensity": null, "raman_active": true, "kinetic_energy": "S 76%, Y 21%", "motion": "stretches Y–S"}, {"frequency_cm-1": 272, "symmetry": "Ag", "relative_intensity": null, "raman_active": true, "kinetic_energy": "S 63%, Y 32%", "motion": "stretches Y–S"}, {"frequency_cm-1": 273, "symmetry": "B1u (∥ c)", "relative_intensity": 23, "raman_active": false, "kinetic_energy": "S 82%, Y 16%", "motion": "stretches Y–S"}, {"frequency_cm-1": 285, "symmetry": "B1u (∥ c)", "relative_intensity": 0, "raman_active": false, "kinetic_energy": "S 90%", "motion": "stretches Y–S"}, {"frequency_cm-1": 293, "symmetry": "B3u (∥ a)", "relative_intensity": 2, "raman_active": false, "kinetic_energy": "S 88%", "motion": "stretches Y–S and Ca–S"}, {"frequency_cm-1": 299, "symmetry": "B1u (∥ c)", "relative_intensity": 6, "raman_active": false, "kinetic_energy": "S 81%", "motion": "stretches Y–S"}, {"frequency_cm-1": 304, "symmetry": "Ag", "relative_intensity": null, "raman_active": true, "kinetic_energy": "S 96%", "motion": "stretches Y–S"}, {"frequency_cm-1": 304, "symmetry": "B3u (∥ a)", "relative_intensity": 0, "raman_active": false, "kinetic_energy": "S 83%"}, {"frequency_cm-1": 313, "symmetry": "B3u (∥ a)", "relative_intensity": 15, "raman_active": false, "kinetic_energy": "S 79%", "motion": "stretches Y–S"}, {"frequency_cm-1": 315, "symmetry": "B2g", "relative_intensity": null, "raman_active": true, "kinetic_energy": "S 76%, Y 19%", "motion": "stretches Y–S"}, {"frequency_cm-1": 315, "symmetry": "Ag", "relative_intensity": null, "raman_active": true, "kinetic_energy": "S 92%", "motion": "stretches Y–S"}, {"frequency_cm-1": 322, "symmetry": "B2g", "relative_intensity": null, "raman_active": true, "kinetic_energy": "S 86%", "motion": "stretches Y–S"}, {"frequency_cm-1": 330, "symmetry": "B2g", "relative_intensity": null, "raman_active": true, "kinetic_energy": "S 71%, Y 25%", "motion": "stretches Y–S"}, {"frequency_cm-1": 340, "symmetry": "B1u (∥ c)", "relative_intensity": 0, "raman_active": false, "kinetic_energy": "S 70%, Y 21%", "motion": "stretches Y–S"}]}, "ground_state": {"method": "r²SCAN", "program": "dft", "energy_above_hull_meV_per_atom": 0, "magnetic_order": "none"}, "notes_on_the_results": {"notes": ["The second strongest line, at 213 cm⁻¹, is 96% as strong as the strongest, so a small error could make them change places.", "The Born charges, as means over directions and each element's atoms, are 2.69 for Ca, 3.69 for Y and −2.52 for S. A line's dipole needn't follow from the mean Born charges, since their principal values run from 2.74 to 4.20 for Y and from −3.03 to −1.82 for S.", "The remaining notes are on the crystal's structure and ground state.", "Learned potentials relaxed some other structures of this formula and put them higher, and DFT didn't calculate them, so one may still be lower."]}, "run_times": {"this_property": ["r²SCAN DFPT Γ-point phonons, permittivity and Born charges with their ground state (28 atoms, 24 k-points, further k-points of its own for the field's response): 3.6 min on 16 vCPUs (AMD EPYC)."]}}